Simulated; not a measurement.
{"conductor": "CuAl2 (θ phase)", "space_group": "I4/mcm (140)", "shape": "a free-standing (100) film with both faces ending in Al that, as cut, lies 1.09 Å above the next layer, of Al", "atoms_in_the_bare_cut's_repeat": "Al12Cu4", "cover_on_the_upper_face": "F", "nominal_thickness_nm_at_r²SCAN's_lattice": 0.8, "series": ["The (100) films of CuAl2 (θ phase) with both faces ending in Al that, as cut, lies 1.09 Å above the next layer, of Al, with F on the upper face", "Covers on the 0.80 nm (100) film of CuAl2 (θ phase) with both faces ending in Al that, as cut, lies 1.09 Å above the next layer, of Al"], "about": "The ballistic conductance counts the channels that are open along the current, with the atoms at rest. It's the most that this perfect periodic structure could pass, with ideal contacts, and isn't a resistivity: a real line conducts far less once it's longer than a mean free path, and roughness can scatter its surface's states most.", "method": "Plane-wave PAW DFT in VASP, in r²SCAN, PBEsol and RPBE, at 450 eV, with the datasets F, Al and Cu, about 13 Å of vacuum and no dipole correction. The structure is r²SCAN's, and in PBEsol and RPBE it's scaled evenly to that method's own bulk volume, without being relaxed again. The self-consistent run, which gives the work function, has a Gaussian smearing of 0.06 eV, and k-points that span 60 Å or more. In its fixed potential we took the bands and their slopes at 696 k-points in r²SCAN, on a mesh that is 3 times as fine near the Fermi level. Our own script then continued each level linearly across its cell of that mesh, found the chemical potential at 300 K, and averaged the number of open channels over the electrons' energies. The bulk's values are calculated likewise, along the same direction. The nominal thickness is that of a layer that holds the conductor's atoms at the bulk's mean volume for an atom. The adsorption energy is over the bare film and half of a molecule of F2, at 0 K and with no zero-point energy, so a negative one binds. 1 fΩ m² is 10⁻¹⁵ Ω m², and one quantum is 77.5 µS.", "structure_found_by": "It's a flat cut through the crystal. It keeps r²SCAN's bulk lattice along its plane, in the shortest repeat. PBEsol relaxed all its atoms, both as cut and from a shaken start with no symmetry. The shaken one ended no lower, to within 6 meV, so r²SCAN then relaxed the other. Longer repeats and other packings weren't searched, so it needn't be the lowest form, and a real film might reconstruct or break up. One F atom in each repeat was then set on the upper face at 6 places in turn, and the whole film was shaken and relaxed in PBEsol. Those ended up to 0.53 eV apart, and r²SCAN relaxed the lowest, in any symmetry that it nearly had and that cost it no energy. It did the same for the next that was over 0.02 eV higher, and this is the lower of the two. Other coverages, other orders and starts beneath the face weren't tried. The cover has one atom in each repeat of the bare film, or 3.5 per nm². It's perfectly ordered, so it changes the bands but scatters nothing. Its atoms lie 4.8 Å apart, in rows that are 6.0 Å apart and run at 0° to [001] and 90° to [010]. r²SCAN's relaxation has 0.1 eV of smearing, and k-points that span 40 Å or more. With those it also tried a start with parallel moments and one with mixed signs. No moment of 0.1 μB stayed that lowers the cell by 3 meV, so the final runs start with no spin.", "tests": "Our sums gave free electrons' exact conductance within 1% in one, two and three dimensions, but they can miscount at a node or a small gap, usually upwards, unless the mesh there is very fine. Several metals' bulk conductances are within about 1% of those that a second code, our DFT code, gave by another method, and CoSi's and CuAl2's within 3%. A finer mesh moved most tested bulks' by at most about 1%. In seven films, of Cu, Ru, Mo, NiAl, MoP, CoSi and NbAs, a cutoff of 600 eV, 5 Å more vacuum, denser k-points or a finer mesh for the bands moved r²SCAN's conductance by at most 1.1%, its excess energy by 0.4% and its work function by 0.03 eV (0.7%). ", "lab_check": "The conductance hasn't been checked against measurements. The work functions missed our check, on 24 clean faces of ten elements, in films of 1.5 nm or more, against Derry, Kern and Worth's recommended values (as arXiv:1902.07811 quotes them). On average r²SCAN's were 0.28 eV (5.9%) off, PBEsol's 0.20 eV (4.2%) and RPBE's 0.41 eV (8.7%), mostly too low, where our mark was 5%. Their changes between faces were 38 to 43% off, against a mark of 35%, though about 89% had the right sign.", "results": {"r²SCAN": {"ballistic_conductance_along": {"[001]": {"in_quanta_of_2e2_over_h_per_nm_of_width": 7.84, "per_area_of_the_cross_section_per_fOhm_m2": 0.76, "the_bulk's_per_fOhm_m2": 1.11, "over_the_bulk's": 0.682, "over_the_bare_film's": 0.928, "quanta_with_the_chemical_potential_shifted_by_eV": {"-0.2": 7.62, "-0.1": 7.39, "+0.1": 7.23, "+0.2": 6.8}, "conductivity_over_the_bulk's_if_all_states_had_one_lifetime": 0.52}, "[010]": {"in_quanta_of_2e2_over_h_per_nm_of_width": 8.14, "per_area_of_the_cross_section_per_fOhm_m2": 0.789, "the_bulk's_per_fOhm_m2": 0.928, "over_the_bulk's": 0.85, "over_the_bare_film's": 1.05, "quanta_with_the_chemical_potential_shifted_by_eV": {"-0.2": 6.79, "-0.1": 7.39, "+0.1": 7.84, "+0.2": 7.46}, "conductivity_over_the_bulk's_if_all_states_had_one_lifetime": 0.73}}, "density_of_states_at_the_chemical_potential_per_eV_and_atom_of_the_conductor": 0.319, "the_bulk's_density_of_states": 0.309, "mean_of_the_two_faces'_work_functions_eV": 5.04, "adsorption_energy_eV_per_atom": -4.57}, "PBEsol": {"lengths_scaled_by": 1.0025, "ballistic_conductance_along": {"[001]": {"in_quanta_of_2e2_over_h_per_nm_of_width": 8.29, "per_area_of_the_cross_section_per_fOhm_m2": 0.802, "the_bulk's_per_fOhm_m2": 1.14, "over_the_bulk's": 0.701, "over_the_bare_film's": 0.94, "quanta_with_the_chemical_potential_shifted_by_eV": {"-0.2": 8.01, "-0.1": 7.91, "+0.1": 7.6, "+0.2": 7.33}, "conductivity_over_the_bulk's_if_all_states_had_one_lifetime": 0.566}, "[010]": {"in_quanta_of_2e2_over_h_per_nm_of_width": 8.4, "per_area_of_the_cross_section_per_fOhm_m2": 0.812, "the_bulk's_per_fOhm_m2": 0.954, "over_the_bulk's": 0.851, "over_the_bare_film's": 1.06, "quanta_with_the_chemical_potential_shifted_by_eV": {"-0.2": 7.23, "-0.1": 7.81, "+0.1": 8.02, "+0.2": 7.62}, "conductivity_over_the_bulk's_if_all_states_had_one_lifetime": 0.736}}, "density_of_states_at_the_chemical_potential_per_eV_and_atom_of_the_conductor": 0.33, "the_bulk's_density_of_states": 0.327, "mean_of_the_two_faces'_work_functions_eV": 4.98, "adsorption_energy_eV_per_atom": -4.26}, "RPBE": {"lengths_scaled_by": 1.0202, "ballistic_conductance_along": {"[001]": {"in_quanta_of_2e2_over_h_per_nm_of_width": 8.34, "per_area_of_the_cross_section_per_fOhm_m2": 0.793, "the_bulk's_per_fOhm_m2": 1.13, "over_the_bulk's": 0.702, "over_the_bare_film's": 0.949, "quanta_with_the_chemical_potential_shifted_by_eV": {"-0.2": 7.94, "-0.1": 7.94, "+0.1": 7.66, "+0.2": 7.28}, "conductivity_over_the_bulk's_if_all_states_had_one_lifetime": 0.576}, "[010]": {"in_quanta_of_2e2_over_h_per_nm_of_width": 8.22, "per_area_of_the_cross_section_per_fOhm_m2": 0.781, "the_bulk's_per_fOhm_m2": 0.943, "over_the_bulk's": 0.828, "over_the_bare_film's": 1.06, "quanta_with_the_chemical_potential_shifted_by_eV": {"-0.2": 7.32, "-0.1": 7.72, "+0.1": 7.77, "+0.2": 7.35}, "conductivity_over_the_bulk's_if_all_states_had_one_lifetime": 0.701}}, "density_of_states_at_the_chemical_potential_per_eV_and_atom_of_the_conductor": 0.34, "the_bulk's_density_of_states": 0.335, "mean_of_the_two_faces'_work_functions_eV": 4.91, "adsorption_energy_eV_per_atom": -4.15}}, "agreement_on_the_conductance_per_area": {"[001]": {"range_across_methods_as_percent_of_their_mean": 5, "it_is": "below the bulk's in every method"}, "[010]": {"range_across_methods_as_percent_of_their_mean": 4, "it_is": "below the bulk's in every method"}}, "inside_the_film": {"about": "In r²SCAN. The shares of the conductance along [001] weigh each state by its projections on the atoms' spheres, which favour d orbitals.", "layers": 8, "spacings_of_the_top_layers_in_the_bulk_and_here_A": [[1.089, 0.951], [0.954, 0.834], [0.954, 1.036]], "the_cover": {"atoms_per_nm2": 3.5, "height_over_the_conductor's_highest_atom_A": 1.61, "bonds_within_1.25_times_its_shortest_A": {"Al": [1.67]}, "percent_of_the_conductance": 1.2}, "percent_of_the_conductance_by_layer_from_the_top": [["Al2", 9.3], ["Al2", 9.4], ["Cu2", 24.1], ["Al2", 8.3], ["Al2", 7.8], ["Cu2", 21.7], ["Al2", 9.7], ["Al2", 8.5]]}, "structure_in_r²SCAN": {"repeat_A": [[4.7938, 0.0, 0.0], [0.0, 5.995, 0.0]], "currents'_directions": {"[001]": [1.0, 0.0, 0.0], "[010]": [0.0, -1.0, 0.0]}, "atoms_A": [["Al", 2.394, 3.903, 7.641], ["Al", 4.791, 1.982, 7.626], ["Al", 4.791, 4.979, 8.534], ["Al", 2.394, 0.876, 8.483], ["Cu", 5.991, 2.929, 9.651], ["Cu", 3.591, 2.929, 9.651], ["Al", 4.791, 0.879, 10.507], ["Al", 2.394, 5.001, 10.515], ["Al", 2.394, 1.94, 11.594], ["Al", 4.791, 3.992, 11.581], ["Cu", 3.598, 5.977, 12.623], ["Cu", 5.983, 5.977, 12.623], ["Al", 2.394, 3.908, 13.396], ["Al", 4.791, 2.088, 13.519], ["Al", 4.791, 4.701, 14.455], ["Al", 2.394, 1.381, 14.363], ["F", -0.003, 5.13, 16.065]]}, "run_times": ["r²SCAN relaxation of a bulk crystal, in VASP, 4 runs (1 to 6 atoms): 12 to 274 s each on 16 vCPUs (AMD EPYC).", "r²SCAN bands of a bulk crystal, in VASP (6 atoms): 454 s on 32 vCPUs (AMD EPYC).", "PBEsol relaxation of a bulk crystal, in VASP, 4 runs (1 to 6 atoms): 6 to 126 s each on 16 vCPUs (AMD EPYC).", "PBEsol bands of a bulk crystal, in VASP (6 atoms): 163 s on 32 vCPUs (AMD EPYC).", "RPBE relaxation of a bulk crystal, in VASP, 4 runs (1 to 6 atoms): 6 to 134 s each on 16 vCPUs (AMD EPYC).", "RPBE bands of a bulk crystal, in VASP (6 atoms): 176 s on 32 vCPUs (Intel Xeon).", "PBEsol relaxation of a film, in VASP, 10 runs (16 to 17 atoms): 123 to 2,023 s each on 16 vCPUs (AMD EPYC, Intel Xeon).", "r²SCAN relaxation of a film, in VASP, 3 runs (16 to 17 atoms): 1,596 to 2,173 s each on 16 vCPUs (AMD EPYC, Intel Xeon).", "r²SCAN single point of a film, in VASP, 7 runs (16 to 17 atoms): 363 to 1,195 s each on 16 vCPUs (AMD EPYC, Intel Xeon).", "r²SCAN bands of a film, in VASP, 2 runs (16 to 17 atoms): 6,072 to 12,321 s each on 16 vCPUs (Intel Xeon).", "r²SCAN single point of a bulk crystal, in VASP, 2 runs (1 to 6 atoms): 20 to 670 s each on 16 vCPUs (AMD EPYC, Intel Xeon).", "PBEsol bands of a film, in VASP, 2 runs (16 to 17 atoms): 3,499 to 4,012 s each on 16 vCPUs (AMD EPYC).", "PBEsol single point of a bulk crystal, in VASP, 2 runs (1 to 6 atoms): 5 to 186 s each on 16 vCPUs (AMD EPYC, Intel Xeon).", "RPBE bands of a film, in VASP, 2 runs (16 to 17 atoms): 3,533 to 3,732 s each on 16 vCPUs (AMD EPYC).", "RPBE single point of a bulk crystal, in VASP, 2 runs (1 to 6 atoms): 37 to 221 s each on 16 vCPUs (AMD EPYC).", "r²SCAN relaxation of a molecule, in VASP, 2 runs (2 atoms): 22 to 31 s each on 16 vCPUs (AMD EPYC).", "r²SCAN single point of a molecule, in VASP (2 atoms): 42 s on 16 vCPUs (AMD EPYC).", "PBEsol single point of a film, in VASP (16 atoms): 552 s on 16 vCPUs (Intel Xeon).", "PBEsol relaxation of a molecule, in VASP, 2 runs (2 atoms): 6 to 47 s each on 16 vCPUs (AMD EPYC).", "PBEsol single point of a molecule, in VASP (2 atoms): 12 s on 16 vCPUs (AMD EPYC).", "RPBE single point of a film, in VASP (16 atoms): 252 s on 16 vCPUs (AMD EPYC).", "RPBE relaxation of a molecule, in VASP, 2 runs (2 atoms): 8 to 17 s each on 16 vCPUs (AMD EPYC).", "RPBE single point of a molecule, in VASP (2 atoms): 12 s on 16 vCPUs (AMD EPYC)."]}